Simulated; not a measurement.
{"formula": "Ta6W5Mo", "space_group": "Immm", "property": "plasma frequency and Fermi velocity", "method": {"name": "r²SCAN", "program": "The DFT code and BoltzTraP2 26.3.1", "known_error": "In our tests on 28 metals, its plasma frequencies missed the measured ones by 13% in the median and were mostly too high, most of all in the magnets Fe and FeSn, at 1.7 and 2.6 times the measured."}, "notes": ["BoltzTraP2 interpolated the bands from 9786 irreducible k-points. The sums over the Fermi surface are at 300 K, without spin–orbit coupling. The plasma frequency is Drude's, unscreened. All electrons are taken to have one mean free path λ, which isn't calculated. Correlations that make electrons heavier are left out."], "structure": {"cell": {"a": 4.56, "b": 6.448, "c": 13.679}, "sites": [["Ta", "4g", 0, 0.251, 0], ["Ta", "8l", 0, 0.2495, 0.3337], ["W", "2b", 0, 0.5, 0.5], ["W", "4i", 0, 0, 0.1665], ["W", "4j", 0.5, 0, 0.3325], ["Mo", "2c", 0.5, 0.5, 0]], "relaxed_in": "r²SCAN", "starting_structure": "a calculated one from the Alexandria database"}, "values": {"plasma_frequency_eV": 7.31, "rms_fermi_velocity_1e5_m_per_s": 6.54, "resistivity_times_mean_free_path_1e-16_ohm_m2": 6.94, "lowest_plasma_frequency_eV": 7.03, "highest_plasma_frequency_eV": 7.83, "resistivity_times_mean_free_path_along_best_axis_1e-16_ohm_m2": 6.21, "resistivity_times_mean_free_path_along_worst_axis_1e-16_ohm_m2": 7.46}, "ground_state": {"method": "r²SCAN", "program": "dft", "energy_above_hull_meV_per_atom": 10, "magnetic_order": "none"}, "notes_on_the_results": {"notes": ["The plasma frequency is 7.83 eV along b, 7.04 along a and 7.03 along c, with a root mean square of 7.31. On their own k-mesh, these sums have 0.80 states per eV and atom at the Fermi level.", "The resistivity times λ is 6.21 × 10⁻¹⁶ Ω m² along b, 7.31 along c and 7.46 along a, with a harmonic mean of 6.94."]}, "run_times": {"this_property": ["r²SCAN single point with band energies, 22 runs (12 atoms, 240 k-points): from 15 s (bands at 77 k-points) to 50 s (bands at 1,102 k-points) on 16 vCPUs, summing to 12 min.", "BoltzTraP2, band interpolation and Boltzmann transport, 4 runs (12 atoms, 14 bands): from 12 s (77 irreducible k-points) to 20 s (1,178 irreducible k-points) on 4 vCPUs (Intel Xeon), summing to 64 s.", "BoltzTraP2, band interpolation and Boltzmann transport, 2 runs (12 atoms, 14 bands): 2.0 min (3,306 irreducible k-points) and 4.6 min (9,786 irreducible k-points) on 32 vCPUs.", "Together these used 6.7 vCPU-hours."]}}